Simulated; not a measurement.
{"material": "TiZn₂ on α-Ga₂O₃(0001)", "family": "contacts to zinc oxide and gallium oxide", "design": {"semiconductor": "alpha-Ga2O3", "face": "(0001)", "contact": "TiZn2"}, "name": "TiZn₂ on α-Ga₂O₃(0001)", "semiconductor": "alpha-Ga2O3", "semiconductor_face": "(0001)", "contact": "TiZn2", "contact_structure": "relaxed from COD 1527930", "contact_space_group": "P6_3/mmc", "spin": "none, so any magnetic order is left out", "terminating_element": null, "segregated_element": null, "method": "Periodic cells of alternating semiconductor and contact, each with two interfaces and its own orientation of the contact, which takes the strain. The learned potential PET-MAD chose each cell's endings and arrangement. Our DFT code then relaxed all but the semiconductor's middle in r²SCAN (PAW, 480 eV). A barrier joins r²SCAN's Fermi level to the bulk's HSE06 band edges through the electrostatic potential in that middle, with spin–orbit coupling in the valence edge. It and the interface energy are means of the cell's two interfaces. The interface energy is against the bulk semiconductor and the strained contact, whose strain energy is the learned potential's, at the chemical potentials given, which are in the middle of any range that is left free, and against the pure element for any added atoms. That with no reservoir has each cell at the potentials that favour it least, of those that the two crystals allow. A relaxation has settled once its forces are under 0.12 eV/Å and the next step promises under 0.03 eV, or once they are under 0.35 eV/Å and two steps have gained under 0.03 eV.", "check_against_measurements": {"summary": "This method failed its comparison with measurements on such contacts. Against published electron barriers of 28 contacts on ZnO and β-Ga₂O₃, it was 0.57 eV off (root mean square), and 0.28 eV too low on average. The difference between two contacts was 0.75 eV off, which is worse than the 0.25 eV of predicting none, as it makes barriers vary with the metal far more than measured ones do. Compounds and interface energies are unchecked. That comparison came before the search was made to favour stoichiometric faces, and a rerun of most of its cases was still worse than predicting none. The calculated gaps of ZnO and β-Ga₂O₃ are only 2.50 and 4.19 eV, against a measured 3.35 (as quoted in Allen's thesis, University of Canterbury, 2008) and 4.88 (as quoted by Mock et al., Physical Review B 96, 245205, 2017), so hole barriers are probably too low. So these values are this method's, and aren't known to be a real contact's.", "properties": {}}, "notes": ["every interface is clean and at 0 K; the search lets the outer 3 to 4 Å of each crystal mix, which for a reactive metal can take up most or all of the contact, as that may be only 11 Å thick", "the search is short and can miss the lowest arrangement, and the barriers have no image lowering or band bending", "the k-mesh is shifted to leave out the zone's centre, so states at a band's very edge aren't sampled; a negative barrier means that the Fermi level lies in the band, and its size is rough", "VASP supplied the band edges' small steps from the k-mesh to the true extrema, and the spin–orbit shift", "in choosing the cells, any more or less O than a stoichiometric face has was priced at whichever end of the semiconductor's range of chemical potentials favours it least"], "caution": "Some of these results are doubtful; see the notes after them.", "electron_barrier_eV": 0.18, "hole_barrier_eV": 4.44, "hse06_band_gap_eV": 4.62, "interface_energy_J_per_m2": -4.04, "interface_energy_with_no_reservoir_J_per_m2": -0.45, "values_are": "means over the cells", "cells_without_a_result": 0, "barrier_standard_error_eV": 0.82, "barrier_standard_error_is": "from the difference between a cell's two interfaces", "chemical_potentials_against_the_elements_eV": {"Ga": -2.59, "O": -1.72, "Ti": -0.33, "Zn": -0.17}, "cells": [{"contact_face": "(0001)", "contact_strains_percent": [-0.5, -0.5], "area_angstrom2": 43.0, "formula": "Ga37O66Ti16Zn25", "electron_barrier_eV": 0.18, "hole_barrier_eV": 4.44, "interface_energy_J_per_m2": -4.04, "rough_electron_barriers_at_the_semiconductors_upper_and_lower_faces_from_the_field_in_its_middle_eV": [-0.64, 1.0], "k_mesh": [6, 4, 1], "largest_force_eV_per_angstrom": 0.082, "relaxation_settled": true, "thickest_mixed_layer_angstrom": 1.1, "contact_atoms": 41, "contact_atoms_over_3.6_angstrom_from_the_semiconductors": 18, "structure_from_the_learned_potential": {"lattice_angstrom": [[4.984, 0.0, 0.0], [0.0, 8.633, 0.0], [0.679, 2.692, 37.275]], "species": ["Zn", "Zn", "Zn", "Zn", "Zn", "Zn", "Ti", "Zn", "Ti", "Ti", "O", "O", "O", "O", "O", "O", "Ti", "Ga", "Ga", "Ga", "O", "O", "O", "O", "O", "O", "Ga", "Ga", "Ga", "Ga", "O", "O", "O", "O", "O", "O", "Ga", "Ga", "Ga", "Ga", "O", "O", "O", "O", "O", "O", "Ga", "Ga", "Ga", "Ga", "O", "O", "O", "O", "O", "O", "Ga", "Ga", "Ga", "Ga", "O", "O", "O", "O", "O", "O", "Ga", "Ga", "Ga", "Ga", "O", "O", "O", "O", "O", "O", "Ga", "Ga", "Ga", "Ga", "O", "O", "O", "O", "O", "O", "Ga", "Ga", "Ga", "Ga", "O", "O", "O", "O", "O", "O", "Ga", "Ga", "Ga", "Ga", "O", "O", "O", "O", "O", "O", "Ga", "Ga", "Ti", "Ti", "O", "O", "O", "O", "O", "O", "Zn", "Zn", "Ti", "Ti", "Zn", "Zn", "Zn", "Zn", "Zn", "Zn", "Ti", "Ti", "Zn", "Zn", "Ti", "Ti", "Zn", "Zn", "Zn", "Zn", "Zn", "Zn", "Ti", "Ti", "Zn", "Zn", "Ti", "Ti"], "cartesian_positions_angstrom": [[4.816, 7.118, -14.89], [0.814, 0.669, -14.857], [0.945, 4.799, -14.597], [3.435, 4.779, -14.601], [2.171, 2.7, -14.599], [3.372, 0.495, -14.432], [4.606, 2.679, -12.991], [3.4, 6.73, -12.999], [0.992, 8.326, -12.469], [2.139, 4.323, -12.14], [0.361, 6.803, -11.743], [3.0, 2.792, -11.633], [0.255, 1.196, -11.636], [2.633, 8.17, -11.442], [0.454, 3.937, -11.245], [3.017, 5.672, -11.192], [3.459, 1.154, -10.973], [4.785, 5.649, -10.38], [2.41, 7.169, -9.721], [0.205, 2.954, -9.58], [4.166, 1.438, -9.179], [4.19, 7.102, -9.126], [1.42, 5.72, -9.054], [1.708, 0.104, -9.007], [1.879, 2.787, -8.966], [4.212, 4.434, -8.952], [0.026, 8.601, -8.133], [2.497, 4.324, -8.071], [2.46, 1.432, -7.654], [0.011, 5.743, -7.508], [3.474, 8.64, -6.841], [3.237, 5.658, -6.794], [0.745, 1.317, -6.785], [3.27, 2.979, -6.77], [0.759, 7.309, -6.771], [0.98, 4.306, -6.739], [-0.012, 2.857, -5.888], [2.502, 7.218, -5.899], [4.989, 0.01, -5.303], [2.483, 4.306, -5.264], [1.747, 8.513, -4.536], [4.22, 1.561, -4.514], [1.506, 2.863, -4.512], [4.228, 4.198, -4.52], [1.731, 5.89, -4.52], [4.012, 7.194, -4.536], [2.492, 1.439, -3.657], [0.0, 5.755, -3.657], [0.0, 2.878, -3.064], [2.492, 7.194, -3.064], [0.757, 4.445, -2.24], [3.249, 2.75, -2.24], [0.979, 1.439, -2.24], [3.249, 0.128, -2.24], [0.757, 7.066, -2.24], [3.471, 5.755, -2.24], [2.492, 4.316, -1.417], [0.0, 0.0, -1.417], [2.492, 1.439, -0.823], [0.0, 5.755, -0.823], [4.228, 1.311, 0.0], [1.736, 3.006, 0.0], [4.005, 4.316, 0.0], [1.736, 5.627, 0.0], [4.228, 7.322, 0.0], [1.513, 8.633, 0.0], [0.0, 2.878, 0.823], [2.492, 7.194, 0.823], [2.492, 4.316, 1.417], [4.984, 8.633, 1.417], [3.249, 5.884, 2.24], [0.757, 4.188, 2.24], [3.471, 2.878, 2.24], [0.757, 1.567, 2.24], [3.249, 8.505, 2.24], [0.979, 7.194, 2.24], [0.0, 5.755, 3.064], [2.492, 1.439, 3.064], [0.0, 2.878, 3.657], [2.492, 7.194, 3.657], [1.725, 2.747, 4.542], [4.232, 4.436, 4.533], [1.516, 5.765, 4.53], [4.217, 7.064, 4.542], [1.74, 0.12, 4.533], [4.008, 1.448, 4.53], [2.49, 4.321, 5.291], [4.982, 8.637, 5.291], [-0.0, 5.75, 5.889], [2.492, 1.434, 5.889], [3.258, 5.603, 6.792], [0.766, 1.286, 6.792], [0.968, 4.332, 6.795], [3.46, 0.016, 6.796], [3.252, 2.976, 6.806], [0.76, 7.292, 6.806], [2.501, 7.188, 7.558], [0.009, 2.871, 7.558], [2.506, 4.288, 8.12], [0.013, 8.605, 8.12], [3.959, 7.176, 8.954], [1.467, 2.86, 8.954], [1.763, 5.826, 9.087], [4.256, 1.51, 9.087], [4.177, 4.117, 9.12], [1.685, 8.433, 9.12], [2.492, 1.396, 9.625], [0.0, 5.713, 9.626], [2.682, 6.931, 10.633], [0.189, 2.614, 10.633], [2.014, 2.234, 11.293], [4.507, 6.552, 11.294], [1.98, 5.558, 11.704], [4.471, 1.242, 11.704], [4.711, 3.98, 11.739], [2.218, 8.295, 11.74], [2.826, 3.911, 12.458], [0.333, 8.229, 12.459], [0.419, 5.417, 12.856], [2.911, 1.1, 12.856], [1.606, 3.239, 14.54], [4.099, 7.556, 14.543], [1.65, 7.545, 14.617], [4.142, 3.228, 14.614], [0.4, 1.126, 14.627], [2.892, 5.443, 14.626], [0.382, 5.39, 15.964], [2.876, 1.069, 15.967], [2.851, 3.945, 16.601], [0.365, 8.272, 16.606], [0.387, 2.522, 17.09], [2.879, 6.845, 17.094], [0.389, 6.786, 18.582], [2.87, 2.465, 18.598], [4.159, 4.707, 18.565], [1.671, 0.382, 18.608], [1.589, 4.701, 18.594], [4.079, 0.383, 18.612], [0.37, 2.52, 20.031], [2.871, 6.841, 20.086], [2.944, 3.966, 20.592], [0.382, 8.203, 20.614], [0.338, 5.396, 21.137], [2.925, 1.085, 21.282]]}, "structure_relaxed_in_r2scan": {"lattice_angstrom": [[4.984, 0.0, 0.0], [0.0, 8.633, 0.0], [0.464, 2.591, 37.215]], "species": ["Zn", "Zn", "Zn", "Zn", "Zn", "Zn", "Ti", "Zn", "Ti", "Ti", "O", "O", "O", "O", "O", "O", "Ti", "Ga", "Ga", "Ga", "O", "O", "O", "O", "O", "O", "Ga", "Ga", "Ga", "Ga", "O", "O", "O", "O", "O", "O", "Ga", "Ga", "Ga", "Ga", "O", "O", "O", "O", "O", "O", "Ga", "Ga", "Ga", "Ga", "O", "O", "O", "O", "O", "O", "Ga", "Ga", "Ga", "Ga", "O", "O", "O", "O", "O", "O", "Ga", "Ga", "Ga", "Ga", "O", "O", "O", "O", "O", "O", "Ga", "Ga", "Ga", "Ga", "O", "O", "O", "O", "O", "O", "Ga", "Ga", "Ga", "Ga", "O", "O", "O", "O", "O", "O", "Ga", "Ga", "Ga", "Ga", "O", "O", "O", "O", "O", "O", "Ga", "Ga", "Ti", "Ti", "O", "O", "O", "O", "O", "O", "Zn", "Zn", "Ti", "Ti", "Zn", "Zn", "Zn", "Zn", "Zn", "Zn", "Ti", "Ti", "Zn", "Zn", "Ti", "Ti", "Zn", "Zn", "Zn", "Zn", "Zn", "Zn", "Ti", "Ti", "Zn", "Zn", "Ti", "Ti"], "cartesian_positions_angstrom": [[4.986, 7.228, -14.607], [1.242, 0.704, -14.65], [1.199, 4.954, -14.498], [3.685, 4.981, -14.472], [2.444, 2.875, -14.578], [3.806, 0.777, -14.339], [4.829, 2.898, -12.86], [2.725, 7.221, -13.384], [0.579, 8.516, -12.149], [2.265, 4.51, -12.064], [0.61, 6.999, -11.127], [3.141, 2.959, -11.668], [0.466, 1.64, -11.343], [2.577, 8.318, -11.564], [0.557, 4.123, -11.235], [3.055, 5.804, -11.071], [3.468, 1.207, -11.076], [4.749, 5.642, -10.246], [2.273, 7.157, -9.849], [0.237, 2.838, -9.71], [4.081, 1.358, -9.171], [4.057, 7.012, -8.932], [1.422, 5.693, -8.897], [1.646, 0.043, -8.942], [1.832, 2.771, -8.901], [4.217, 4.311, -8.941], [-0.051, 8.543, -8.149], [2.495, 4.302, -8.07], [2.433, 1.386, -7.7], [0.002, 5.72, -7.483], [3.45, 8.636, -6.769], [3.241, 5.592, -6.695], [0.728, 1.285, -6.745], [3.238, 2.944, -6.719], [0.729, 7.286, -6.68], [0.962, 4.293, -6.657], [-0.026, 2.833, -5.909], [2.49, 7.197, -5.907], [4.987, 0.001, -5.321], [2.48, 4.287, -5.276], [1.738, 8.501, -4.481], [4.228, 1.551, -4.469], [1.502, 2.86, -4.458], [4.217, 4.178, -4.458], [1.738, 5.877, -4.463], [3.999, 7.197, -4.483], [2.492, 1.439, -3.657], [0.0, 5.755, -3.657], [0.0, 2.878, -3.064], [2.492, 7.194, -3.064], [0.757, 4.445, -2.24], [3.249, 2.75, -2.24], [0.979, 1.439, -2.24], [3.249, 0.128, -2.24], [0.757, 7.066, -2.24], [3.471, 5.755, -2.24], [2.492, 4.316, -1.417], [0.0, 0.0, -1.417], [2.492, 1.439, -0.823], [0.0, 5.755, -0.823], [4.228, 1.311, 0.0], [1.736, 3.006, 0.0], [4.005, 4.316, 0.0], [1.736, 5.627, 0.0], [4.228, 7.322, 0.0], [1.513, 8.633, 0.0], [0.0, 2.878, 0.823], [2.492, 7.194, 0.823], [2.492, 4.316, 1.417], [4.984, 8.633, 1.417], [3.249, 5.884, 2.24], [0.757, 4.188, 2.24], [3.471, 2.878, 2.24], [0.757, 1.567, 2.24], [3.249, 8.505, 2.24], [0.979, 7.194, 2.24], [0.0, 5.755, 3.064], [2.492, 1.439, 3.064], [0.0, 2.878, 3.657], [2.492, 7.194, 3.657], [1.728, 2.743, 4.497], [4.221, 4.438, 4.493], [1.506, 5.752, 4.484], [4.22, 7.059, 4.497], [1.728, 0.121, 4.493], [3.998, 1.435, 4.484], [2.48, 4.313, 5.301], [4.972, 8.63, 5.301], [-0.015, 5.737, 5.898], [2.477, 1.42, 5.898], [3.226, 5.597, 6.732], [0.734, 1.28, 6.732], [0.961, 4.301, 6.737], [3.453, -0.015, 6.736], [3.247, 2.967, 6.741], [0.755, 7.284, 6.742], [2.483, 7.172, 7.583], [-0.01, 2.855, 7.582], [2.483, 4.261, 8.118], [-0.009, 8.577, 8.118], [3.974, 7.125, 8.905], [1.482, 2.809, 8.905], [1.741, 5.792, 9.055], [4.233, 1.476, 9.052], [4.182, 4.115, 8.995], [1.69, 8.431, 8.996], [2.496, 1.331, 9.705], [0.003, 5.648, 9.703], [2.71, 6.925, 10.64], [0.218, 2.609, 10.638], [2.011, 2.262, 11.288], [4.506, 6.581, 11.287], [2.003, 5.62, 11.727], [4.49, 1.304, 11.72], [4.781, 4.074, 11.588], [2.29, 8.389, 11.59], [2.93, 3.977, 12.509], [0.439, 8.302, 12.513], [0.471, 5.488, 12.924], [2.966, 1.166, 12.928], [1.704, 3.27, 14.548], [4.194, 7.587, 14.551], [1.761, 7.604, 14.637], [4.252, 3.286, 14.632], [0.486, 1.173, 14.65], [2.978, 5.492, 14.648], [0.499, 5.449, 15.951], [2.993, 1.134, 15.962], [2.942, 3.998, 16.626], [0.454, 8.309, 16.632], [0.481, 2.56, 17.146], [2.969, 6.879, 17.158], [0.471, 6.838, 18.638], [2.965, 2.516, 18.617], [4.247, 4.75, 18.607], [1.747, 0.426, 18.633], [1.676, 4.745, 18.636], [4.166, 0.43, 18.629], [0.481, 2.572, 20.078], [2.952, 6.887, 20.087], [3.032, 3.985, 20.642], [0.438, 8.299, 20.675], [0.435, 5.432, 21.212], [2.924, 1.121, 21.152]]}}], "notes_on_the_results": {"notes": ["in cell 1 one or more of the contact's atoms have at least four O neighbours, as in their oxide, which the mixed layer's thickness can miss; the barrier is that of this reacted interface", "in cell 1 the two interfaces together hold much more O than the semiconductor's formula gives, as the search could add and remove atoms; a real contact with less O to draw on could have another barrier", "at electron barriers under 0.27 eV the Fermi level is inside r²SCAN's own conduction band, whose electrons may hold the barrier up", "a negative interface energy may mean that the two crystals gain by reacting, or may come from where a free chemical potential was put in its range. The barrier is that of the arrangements found, and another search could give a different one", "the search could add or remove atoms at the chemical potentials given, as if from a reservoir, and the interface energy includes what that gained; had the two crystals been their only source, with pure elements left over, the same cells would give −0.45 J/m², or less if those elements reacted in turn"]}, "run_times": ["structure search with the learned potential PET-MAD (144 atoms): 741 s on 16 vCPUs (AMD EPYC).", "r²SCAN relaxation in our DFT code (144 atoms): 579 s on 16 vCPUs (Intel Xeon).", "r²SCAN single point in our DFT code (144 atoms): 768 s on 16 vCPUs (Intel Xeon)."]}